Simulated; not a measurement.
{"formula": "LaAuGe", "space_group": "P6_3mc", "property": "vacancy", "of": {"defect": "Ge vacancy", "charge": 0}, "method": {"name": "r²SCAN supercell, relaxed in a fixed cell", "program": "dft", "known_error": "In 25 pure metals the vacancy's energy was 0.3 eV from the measured one on average and up to 1.1 eV off; no alloy or metallic compound was checked, and of magnetic compounds only two oxides, whose O vacancies were 0.3 and 0.9 eV too high."}, "notes": ["It is in a supercell of 48 atoms that repeats every 11.3 Å.", "Its cell was run without spin, so no moment was looked for.", "In the compound the chemical potential of Ge is at most its element's, and wherever it is lower, the vacancy costs less by as much.", "The values leave out spin–orbit coupling."], "values": {"formation_energy_with_its_atom_put_in_its_element_eV": 2.43, "the_same_with_no_atom_moved_eV": 2.51, "element_as": "Ge (space group Fd-3m)", "change_of_net_moment_muB": null}, "structure": {"cell": {"a": 4.484, "c": 8.246}, "sites": [["La", "2a", 0, 0, 0], ["Au", "2b", "1/3", "2/3", 0.2392], ["Ge", "2b", "1/3", "2/3", 0.7705]], "relaxed_in": "r²SCAN", "starting_structure": "a measured one from the Crystallography Open Database"}, "ground_state": {"method": "r²SCAN", "program": "dft", "energy_above_hull_meV_per_atom": 0, "magnetic_order": "none"}, "notes_on_the_results": {"notes": ["Relaxing moves the nearest atoms: 3 Au by 0.08 Å inwards.", "A learned potential (PET-OMat) gave DFT its first guess, and found no other low minimum by pushing the atoms around this vacancy. From the undistorted crystal, DFT reached the same energy."]}, "run_times": {"this_property": ["The learned potential PET-OMat, relaxations of a supercell with a vacancy (47 atoms, 1 defect position): 36 s on 16 vCPUs (AMD EPYC).", "r²SCAN relaxation in a fixed cell, 3 runs (16 k-points, 5 steps): from 53 s (47 atoms) to 68 s (48 atoms) on 16 vCPUs (AMD EPYC), summing to 3.1 min.", "r²SCAN single point, 2 runs (6 atoms): 5 s (128 k-points) and 44 s (1,000 k-points) on 4 vCPUs (AMD EPYC).", "r²SCAN single point, 3 runs: from 32 s (47 atoms, 16 k-points) to 3.5 min (48 atoms, 5×5×5 k-mesh) on 16 vCPUs (AMD EPYC), summing to 7.2 min.", "Together these used 2.9 vCPU-hours.", "Its runs, timed or not, include those on the perfect crystal, but not any shared ones behind its element's energy."]}}